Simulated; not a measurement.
{"formula": "Sr3Rh3Zn", "space_group": "Cmcm", "property": "relaxed structure and formation energy", "method": {"name": "r²SCAN", "program": "dft", "known_error": "On alloys and other crystals with few anions or none in our tests, it missed measured formation enthalpies by 0.05 eV per atom and volumes by 1.5% on average. Its competing phases and elements may have used any of our builds. Put on one zero, their energies agreed within 0.13 meV per atom in nine of ten, but about one magnetic run in fifty ended in another state."}, "notes": ["A learned potential took the relaxation's first steps, and DFT finished it. No distortion of lower symmetry was looked for, except any that an order of spins or orbitals brings, so the crystal may be unstable against one.", "The hull is built from a list of measured and predicted phases of these elements, in the same method. Most of those were relaxed by a learned potential and then loosely by DFT, which in a few left the potential's cell as it was.", "In our tests the cohesive energies of 22 transition metals missed by 0.4 eV per atom on average, and a compound carries its elements' errors in proportion.", "The states at the Fermi level are averaged over about 0.1 eV.", "A label such as Sr1 counts that element's sites, in the structure's order.", "The formation energy is relative to fcc Sr (ferromagnetic in r²SCAN, unlike the real metal; the moments lower that metal by about 8 meV per Sr atom), fcc Rh and hcp Zn.", "Our list of phases has no other structure of this formula, so none was compared."], "structure": {"cell": {"a": 4.339, "b": 11.024, "c": 13.82}, "sites": [["Sr", "4c", 0, 0.0042, 0.25], ["Sr", "8f", 0, 0.2791, 0.6062], ["Rh", "4c", 0, 0.3152, 0.25], ["Rh", "8f", 0, 0.4343, 0.0862], ["Zn", "4a", 0, 0, 0]], "relaxed_in": "r²SCAN", "before_relaxation": {"source": "a calculated one from the Alexandria database", "space_group": "Cmcm", "cell": {"a": 4.371, "b": 11.083, "c": 13.946}, "sites": [["Sr", "4c", 0, 0.0029, 0.25], ["Sr", "8f", 0, 0.2803, 0.6062], ["Rh", "4c", 0, 0.3098, 0.25], ["Rh", "8f", 0, 0.4332, 0.0864], ["Zn", "4a", 0, 0, 0]]}}, "values": {"formation_energy_eV_per_atom": -0.348, "energy_above_hull_meV_per_atom": 0, "cohesive_energy_eV_per_atom": 3.66, "band_gap_eV": 0.0, "states_at_fermi_level_per_eV_per_atom": 0.44, "unenhanced_sommerfeld_coefficient_mJ_per_K2_per_mol_of_atoms": 1.05, "density_g_per_cm3": 6.4, "volume_Å3_per_atom": 23.61, "magnetic_order": "none", "dimensions_of_bonding": 3, "is_polar": false, "nearest_neighbours_Å": {"Rh–Zn": 2.58, "Rh–Rh": 2.62, "Sr–Rh": 3.01}, "neighbours": {"Sr1": "7 Rh (2 at 3.01, 4 at 3.23 and 1 at 3.43 Å), 2 Zn at 3.46 Å and 6 Sr (2 at 3.70 and 4 at 3.79 Å)", "Sr2": "6 Rh at 3.12 to 3.21 Å, 3 Zn (1 at 3.41 and 2 at 3.58 Å) and 5 Sr (1 at 3.70, 2 at 3.71 and 2 at 3.79 Å)", "Rh1": "2 Rh at 2.62 Å (120° apart) and 7 Sr (2 at 3.01, 4 at 3.12 and 1 at 3.43 Å)", "Rh2": "2 Zn at 2.58 Å, 2 Rh at 2.62 and 2.79 Å and 6 Sr at 3.16 to 3.23 Å", "Zn": "4 Rh at 2.58 Å and 8 Sr (2 at 3.41, 2 at 3.46 and 4 at 3.58 Å) [icosahedron]"}, "lowest_mixture_of_other_formulas": [{"formula": "Sr2RhZn", "space_group": "R3m", "share_of_atoms": 0.571, "formation_energy_eV_per_atom": -0.373, "structure_is_from": "Alexandria"}, {"formula": "SrRh2", "space_group": "Fd-3m", "share_of_atoms": 0.429, "formation_energy_eV_per_atom": -0.278, "structure_is_from": "the Materials Project"}], "energy_above_that_mixture_meV_per_atom": -16}, "notes_on_the_results": {"notes": ["The relaxed crystal is itself among the listed phases, one from Alexandria.", "No lower state came from starting with parallel or opposed spins."]}, "run_times": {"relaxation_and_ground_state": ["The learned potential PET-MAD, first guess at the structure, which DFT may not use (14 atoms): 12 s on 4 vCPUs (AMD EPYC).", "r²SCAN single point, 8 runs (14 atoms): from 8 s (96 k-points, light settings) to 56 s (96 k-points, spin-polarised, light settings) on 4 vCPUs (AMD EPYC), summing to 5.3 min.", "r²SCAN single point, 3 runs: from 17 s (14 atoms, 288 k-points) to 22 s (28 atoms, 48 k-points, spin-polarised, light settings) on 16 vCPUs (AMD EPYC), summing to 60 s.", "r²SCAN relaxation (14 atoms, 180 k-points, 5 steps): 20 s on 16 vCPUs (AMD EPYC).", "r²SCAN single point with band energies (14 atoms, 180 k-points, bands at 150 k-points): 26 s on 16 vCPUs (AMD EPYC).", "Together these used 50 vCPU-minutes."]}}